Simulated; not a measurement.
{"fragment": "MoO2(acac)2", "formula": "MoC10H14O6", "covered_by": "NH*, 16 in the cell, or 9.1 a nm²", "abbreviations": {"acac": "acetylacetonate, C5H7O2"}, "face": "Mo(110)", "about": "Part of a network of reactions for the thermal atomic layer deposition of Mo on itself. The slab was cut from the crystal at rev-vdW-DF2's lattice (a = 3.149 Å), and is 6.7 Å thick, with its lowest 50% of atoms held. In rev-vdW-DF2's tests of this slab with Cl, CO and an adatom, a finer k-mesh than the energies' moved an energy of adsorption by up to 0.03 eV (1.5%), a wider cell (where the site was the same) by 0.02 eV (0.8%), and more held layers by 0.02 eV (0.9%), where the percentages are of those energies' mean size. ", "method": "Plane-wave PAW DFT in our DFT code. rev-vdW-DF2 made the structures and vibrations, from starts that learned potentials proposed, and r²SCAN+rVV10, optB88-vdW and RPBE are single points on those structures. optB88-vdW is close kin to rev-vdW-DF2, so their agreement shows little. RPBE has no dispersion, so it binds large fragments too weakly, to the slab and to each other. A star marks what is adsorbed. Energies are electronic, with no zero-point energy unless they say so. PET-MAD ran with D3 dispersion. The slab is Mo100, with its lowest 50 atoms held, in a cell of 1.75 nm² by 25 Å, with a dipole correction. Its k-mesh is 2×2 shifted for structures and 3×3 for energies, which are extrapolated from a Gaussian smearing of 0.2 eV. Each energy had a search for lower electronic states. rev-vdW-DF2's also tested for a magnet, and the other methods have spin only where it found one. In a bond or a structure the slab's atoms are marked (s) and the layer's (l), and z is from the slab's highest atom under the layer alone. Atoms count as bonded within 1.22 times the sum of their covalent radii plus 0.1 Å, and hollows of different stacking aren't told apart. Wavenumbers are with the slab held still, so by the reduced mass the stretch of a bond to one of its atoms is too low, by up to about half where that atom is much the lighter. The layer is held still too, so the stretch of a heavy atom's bond to one of its light atoms can be several times too low. The layer's copies are spectators, and whatever the equation names is added to them. Every structure has that same count, which stay whole on the slab but are arranged anew, and its energy is taken against the layer alone, as its own search arranged it, which needn't be the lowest way. What is added can squeeze the spectators into the rest of a small cell, which can cost more than on a wide face at this coverage. Only a metal atom that is added, bare or in a complex, may bond to spectators, and not if one of its ligands is their like. Any other bond to one counts as another species, and so as another step. Whether such a layer would form, or last at a process's temperature, isn't tested here.", "the_layer_alone_in_rev-vdW-DF2": {"copies_by_their_bonds": {"N to 3 Mo": 11, "N to 4 Mo": 5}}, "known_errors": ["Against 9 binding energies of H, O and small molecules on Ru, Rh and Ir, derived from measurements, the mean absolute error was 0.33 eV (29% of the mean size) in rev-vdW-DF2, 0.49 (43%) in r²SCAN+rVV10, 0.33 (29%) in optB88-vdW and 0.29 (25%) in RPBE. In rev-vdW-DF2, all of them were too strong. RPBE's error is mostly that of NH₃ and two alkanes, which it binds too weakly or not at all. In rev-vdW-DF2, 7 differences between them of over 0.2 eV (0.61 on average) were 25% off, and 100% had the right sign. So rev-vdW-DF2 missed our pass mark (0.2 eV and 25%, with differences under 50% off and 85% right in sign). Trends between faces are barely tested. No measured case had a halogen, a precursor or a large ligand, or was on Mo or a compound.", "In all 26 whole reactions that were checked against tabulated enthalpies (of metal halides, carbonyls and RuO₄), all four methods put the way from the gaseous precursor to the film too far uphill, by a mean 1.6 to 1.9 eV a molecule (47% to 57% of the mean size). Their spread doesn't show this error, and how it's shared among the steps is unknown.", "That check is of clean faces. Among spectators only two values were checked, water's binding among O on Ru and CO's barrier to burning among O on Rh (with 0.44 of a layer, against the measured 0.5), and the mean absolute error was 0.18 eV (20% of the mean size) in rev-vdW-DF2, 0.33 (37%) in r²SCAN+rVV10, 0.18 (21%) in optB88-vdW and 0.27 (30%) in RPBE. These are too few for a pass.", "A lower arrangement may exist. A fragment that is no step's reactant has seldom had such a start.", "Of 161 random states and tops on covered faces, a search twice as long from another seed found one lower by over 0.1 eV for 29 (18%), by 1.12 eV at most, and only a higher one for 25. It found one for 1 of the 2 that had none.", "In 14 random cases with no spin in the narrower cells, VASP's r²SCAN+rVV10 gave the saddles' heights over their two ends within 0.008 eV of this program's on average (1.0% of their mean size), and 0.04 eV at worst."], "search": "The learned potential PET-MAD relaxed 56 starts, and then 48 changes to the lowest. The starts brought the free molecule down onto the layer or into a hole in it, or took its poses from the clean face, so a lower form may lie behind a barrier. Another learned potential relaxed the lowest again. DFT relaxed 2 of the proposed structures.", "reaction": "MoO2(acac)2(g) → MoO2(acac)2*", "its_energy_eV": {"covered": {"rev-vdW-DF2": -4.83, "r²SCAN+rVV10": -5.52, "optB88-vdW": -4.76, "RPBE": -0.77, "range": "4.75 eV, 120% of their mean size (0.76 eV without RPBE)", "signs": "agree"}, "clean": {"rev-vdW-DF2": -6.0, "r²SCAN+rVV10": -6.67, "optB88-vdW": -5.95, "RPBE": -2.74}}, "rise_from_the_clean_face_eV": {"r²SCAN+rVV10": 1.15, "optB88-vdW": 1.19, "RPBE": 1.98, "signs": "agree"}, "in_rev-vdW-DF2": {"bonded": "Mo to 4 Mo; C to 2 Mo; C to 1 Mo; O to 1 Mo; O to 3 Mo (×2)", "bonded_on_the_clean_face": "Mo to 4 Mo; C to 1 Mo (×2); C to 3 Mo; H to 1 Mo; O to 1 Mo; O to 3 Mo (×2)", "bonds_to_the_slab_Å": {"Mo1–Mo(s)": [2.57, 3.01, 3.09, 3.33], "C8–Mo(s)": [2.41, 2.63], "C10–Mo(s)": [2.26], "O15–Mo(s)": [2.08], "O30–Mo(s)": [2.09, 2.1, 2.17], "O31–Mo(s)": [2.08, 2.09, 2.1]}, "own_bonds_Å": {"C2–C6": 1.5, "Mo1–O7": 2.09, "C6–O7": 1.28, "C6–C8": 1.44, "C8–C10": 1.52, "C10–C11": 1.52, "Mo1–O15": 2.07, "C10–O15": 1.43, "C16–C20": 1.51, "Mo1–O21": 2.08, "C20–O21": 1.29, "C20–C22": 1.4, "C22–C24": 1.41, "C24–C25": 1.5, "Mo1–O29": 2.11, "C24–O29": 1.28, "Mo1–O30": 2.14, "Mo1–O31": 2.05}, "bader_charge_e": -2.55, "bader_charges_e": {"Mo1": 1.75, "C2": 0.01, "C6": 0.75, "O7": -1.12, "C8": -0.3, "C10": 0.23, "C11": 0.02, "O15": -1.06, "C16": 0.02, "C20": 0.73, "O21": -1.13, "C22": -0.06, "C24": 0.77, "C25": 0.01, "O29": -1.11, "O30": -1.1, "O31": -1.09}, "work_function_eV": {"the_layer_alone": 3.08, "with_it": 2.99}, "wavenumbers_cm-1": "47 59 68 89 101 113 116 122 145 148 155 167 193 200 210 220 237 242 250 276 287 301 305 313 364 385 404 413 422 441 458 467 484 487 528 537 554 565 580 589 636 656 676 761 789 832 912 923 929 960 979 995 998 1004 1009 1010 1029 1052 1097 1144 1178 1258 1287 1326 1331 1335 1345 1381 1395 1410 1416 1425 1427 1429 1435 1438 1447 1494 1515 2768 2902 2917 2927 2934 2956 2983 2985 2988 2994 3038 3038 3057 3098", "to_the_nearest_spectators_Å": ["H5–H(l) 2.17", "H26–H(l) 2.18", "H19–H(l) 2.28"], "structure_Å": "Mo1 0.00 0.00 2.12; C2 3.42 -2.05 3.63; H3 3.76 -1.66 4.61; H4 2.79 -2.93 3.83; H5 4.30 -2.34 3.04; C6 2.62 -0.98 2.95; O7 1.45 -0.78 3.40; C8 3.20 -0.13 1.94; H9 4.31 -0.22 1.99; C10 2.80 1.34 2.01; C11 3.31 2.04 3.26; H12 2.78 1.64 4.15; H13 4.39 1.88 3.40; H14 3.11 3.12 3.21; O15 1.38 1.53 1.99; C16 -2.27 2.64 4.78; H17 -1.51 2.94 5.51; H18 -3.24 2.56 5.28; H19 -2.31 3.45 4.02; C20 -1.86 1.35 4.12; O21 -0.78 1.42 3.42; C22 -2.60 0.18 4.33; H23 -3.49 0.26 4.95; C24 -2.23 -1.10 3.89; C25 -3.10 -2.28 4.22; H26 -3.72 -2.50 3.33; H27 -3.77 -2.08 5.07; H28 -2.48 -3.16 4.43; O29 -1.19 -1.38 3.18; O30 -1.93 0.15 1.21; O31 0.54 -1.72 1.16; Mo(s) 1.00 1.86 -0.03; Mo(s) 2.04 -0.88 -0.03; Mo(s) -1.76 1.80 -0.06; Mo(s) -0.70 -0.78 -0.22; Mo(s) 4.70 -0.77 -0.12; Mo(s) 3.68 1.67 -0.05; Mo(s) -3.41 -0.75 -0.10; Mo(s) 0.23 -3.38 -0.08; H(l) 4.27 -4.35 2.23; H(l) -3.81 -4.33 2.16; H(l) -3.26 3.04 1.99"}, "doubts": ["Some of these results are doubtful; see the notes after them."], "notes_on_the_results": {"doubts": ["In rev-vdW-DF2 1 of 4 starts of MoO2(acac)2* on the clean face didn't stay as they were. The lowest of those became MoO(acac)2* + O*, 0.04 eV below the given state, which may be short-lived."]}, "run_times": ["a search for a fragment's layers with the learned potential PET-MAD (158 atoms): 1,638 s on 16 vCPUs (AMD EPYC).", "anneals by molecular dynamics, and relaxations with a learned potential, and not DFT (132 atoms): 91 s on one shared H100.", "relaxations with a learned potential, and not DFT, 2 runs (132 to 163 atoms): 2 s each on one shared H100.", "rev-vdW-DF2 relaxation of a slab in our DFT code, 7 runs (132 to 163 atoms): 108 to 768 s each on 16 vCPUs (AMD EPYC).", "rev-vdW-DF2 single point on a slab in our DFT code, with a search for lower electronic states, 4 runs (132 atoms): 90 to 723 s each on 16 vCPUs (AMD EPYC).", "a search for a fragment's poses with the learned potential PET-MAD (131 atoms): 2,301 s on 16 vCPUs (AMD EPYC).", "a search for a fragment's poses among spectators with the learned potential PET-MAD (163 atoms): 3,270 s on 16 vCPUs (AMD EPYC).", "r²SCAN+rVV10 single point on a slab in our DFT code, with a search for lower electronic states, 3 runs (132 to 163 atoms): 373 to 609 s each on 16 vCPUs (AMD EPYC).", "optB88-vdW single point on a slab in our DFT code, with a search for lower electronic states, 3 runs (132 to 163 atoms): 135 to 213 s each on 16 vCPUs (AMD EPYC).", "RPBE single point on a slab in our DFT code, with a search for lower electronic states, 3 runs (132 to 163 atoms): 140 to 159 s each on 16 vCPUs (AMD EPYC).", "a run of our DFT code that needed more memory, 3 runs (132 to 163 atoms): 334 to 400 s each on 16 vCPUs (AMD EPYC).", "rev-vdW-DF2 single point on a slab in our DFT code, with a search for lower electronic states, 3 runs (132 to 163 atoms): 376 to 1,167 s each on 32 vCPUs (AMD EPYC, Intel Xeon).", "rev-vdW-DF2 force constants of an adsorbate by finite differences in our DFT code, 6 runs (163 atoms): 1,323 to 4,860 s each on 16 vCPUs (AMD EPYC, Intel Xeon).", "rev-vdW-DF2 relaxation with a molecule's height held in our DFT code, with the learned potential PET-MAD choosing the steps (163 atoms): 953 s on 16 vCPUs (AMD EPYC).", "r²SCAN+rVV10 single point on a slab in our DFT code, with a search for lower electronic states (163 atoms): 1,625 s on 32 vCPUs (Intel Xeon).", "optB88-vdW single point on a slab in our DFT code, with a search for lower electronic states (163 atoms): 630 s on 32 vCPUs (AMD EPYC).", "RPBE single point on a slab in our DFT code, with a search for lower electronic states (163 atoms): 344 s on 32 vCPUs (AMD EPYC)."]}